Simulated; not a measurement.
{"formula": "Cu2CdGeSe2S2", "space_group": "Fmm2", "property": "point defect", "of": {"defect": "Nd on Cd's site"}, "method": {"name": "HSE06 supercell at one k-point, with the atoms held where r²SCAN left them after a search in PBEsol, and corrected for its size, with the 4f electrons of Nd held in the core, as many as Nd³⁺ has", "program": "VASP 6.6.1, with our DFT code for the band gap and the permittivities, and pydefect 0.10.1 for the correction", "known_error": "This sort of defect wasn't checked systematically, but donors' levels deeper than 0.1 eV were 0.3 eV from measured ones on average, and anion vacancies' 0.5 eV; any level at which the 4f shell of Nd gains or loses an electron is missing, and so is any charge that needs one."}, "notes": ["The 4f electrons of Nd are held in the core, so any band edge, level or trapping that they would bring is left out.", "Only the nearest neighbours are listed, so longer bonds may be left out.", "A shallow level's depth isn't the hybrid's own, since the model takes its mass and permittivity from the study in r²SCAN.", "The remaining notes are on the crystal's structure and ground state.", "r²SCAN puts Cu's and Ag's filled d levels too high, so such a compound's gap is typically 0.6 to 1.1 eV too narrow, and can close."], "caution": "Some of these results are doubtful; see the notes after them.", "structure": {"cell": {"a": 7.944, "b": 7.976, "c": 10.792}, "sites": [["Cu", "8b", 0.25, 0.25, 0], ["Cd", "4a", 0, 0, 0.228], ["Ge", "4a", 0, 0, 0.7329], ["Se", "8c", 0, 0.2324, 0.8714], ["S", "8d", 0.2248, 0, 0.6024]], "relaxed_in": "r²SCAN", "starting_structure": "a calculated one from the Open Quantum Materials Database"}, "values": {"host_band_gap_eV": 1.22, "stable_charges": [1, 0], "transition_levels": [{"charges": "+1/0", "above_valence_band_eV": 1.21, "below_conduction_band_eV": 0.01, "kind": "shallow donor"}]}, "ground_state": {"method": "r²SCAN", "program": "our DFT code", "energy_above_hull_meV_per_atom": 16, "magnetic_order": "none"}, "notes_on_the_results": {"notes": ["Charges from +1 to −1 were calculated, in a supercell of 48 atoms whose images lie 10.4 Å apart. There, at one mean-value k-point, away from Γ, VASP relaxed eleven defect structures with PBEsol, and then, with r²SCAN, the best at each charge that the defect held. A relaxation stops, often at its first step in the second functional, once it is predicted to gain under 4 meV more in the first or 8 meV in the second, and that gain is counted. One that runs out of steps may have up to 50 meV left. The size correction (after Kumagai and Oba) uses a static permittivity of 11.3 to 11.8 by axis, from our DFT code's perturbation theory with r²SCAN. That functional gives this crystal a direct gap of only 0.48 eV, so the permittivity is a rough one, from a coarse k-mesh that avoids the points of high symmetry.", "VASP then ran HSE06 on three of the defect's structures and on the perfect cell, with the atoms held. Those are the states that were stable in r²SCAN or might become so, and the hybrid hasn't tested any other charge. The valence-band top is the perfect cell's highest level, moved by r²SCAN's step from its k-point to the true top, and the gap of 1.2 eV is HSE06's by our DFT code.", "As the Fermi level rises through the gap, the defect's charge goes from +1 to 0. (+1/0) is shallow: no deeper state of its electron was found, and a hydrogen-like model with a calculated band mass of 0.13 free-electron masses binds it by roughly 0.013 eV. No negative state was found to be stable in the gap (though the crossing (+1/−1) lies only 0.27 eV inside the conduction band).", "Counting from the valence-band top, the study from r²SCAN's energies, in the same gap, has (+1/0) shallow, about 0.013 eV from the conduction-band bottom by a hydrogen-like model.", "At a charge of +1, it has 2 S at 2.71 Å, 2 Se at 2.92 Å and 1 Cu at 3.30 Å, where Cd had 2 S at 2.57 Å and 2 Se at 2.64 Å, and lies 0.8 Å off the site."]}, "run_times": {"this_property": ["Our DFT code, r²SCAN single point (8 atoms, 4×4×4 k-mesh): 10 s on 4 vCPUs (Intel Xeon).", "Our DFT code, HSE06 single point with band energies (8 atoms, 5×5×5 k-mesh, bands at 2 k-points): 1.7 min on 16 vCPUs (Intel Xeon).", "Our DFT code, r²SCAN single point with band energies (8 atoms, 5×5×5 k-mesh, bands at 4 k-points): 13 s on 4 vCPUs (Intel Xeon).", "Our DFT code, r²SCAN DFPT permittivity and Born charges with their ground state (8 atoms, 4×4×4 k-mesh): 14 min on 4 vCPUs (Intel Xeon).", "Our DFT code, r²SCAN DFPT Γ-point phonons with their ground state (8 atoms, 4×4×4 k-mesh): 67 s on 16 vCPUs (Intel Xeon).", "pydefect, finite-size charge corrections, 12 runs: 1 to 4 s each on 4 vCPUs, summing to 24 s.", "Its runs, timed or not, include those on the perfect crystal, and the semilocal search for the defect's structures."]}}